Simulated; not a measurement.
{"formula": "Cs2SeBr2Cl4", "space_group": "I4/mmm", "property": "spin–orbit splittings at the band edges", "method": {"name": "r²SCAN with spin–orbit coupling", "program": "dft", "known_error": "In our tests on 11 semiconductors with no atom heavier than tellurium, r²SCAN's split-off energies were typically 5% under the measured ones (in Carrier and Wei, arXiv:cond-mat/0403409), while its gaps are usually too narrow, and its spin splittings have had only one test against measurement (Sakano et al., arXiv:1205.3005)."}, "notes": ["The bands, and so the gap, were made self-consistent with spin–orbit coupling, with no atom moved.", "The crystal has an inversion, which with time reversal keeps every level twofold, so no band's spins are split.", "Coordinates of k are in the reciprocal axes of the conventional cell.", "The remaining notes are on the crystal's structure and ground state.", "The gap of a halide in r²SCAN+rVV10 is typically 25 to 35% too narrow, by our tests."], "values": {"r²SCAN_gap_without_the_coupling_eV": 2.25, "r²SCAN_gap_with_the_coupling_eV": 2.21, "valence_top_at": "zone-boundary point k = (0, 0, 1)", "conduction_bottom_at": "zone-boundary point k = (0.5, 0, 0.5)", "valence_spin_splitting_meV": 0, "valence_spin_splitting_coefficient_α_eV_Å": 0, "conduction_spin_splitting_meV": 0, "conduction_spin_splitting_coefficient_α_eV_Å": 0}, "structure": {"cell": {"a": 7.443, "c": 10.077}, "sites": [["Cs", "4d", 0, 0.5, 0.25], ["Se", "2a", 0, 0, 0], ["Br", "4e", 0, 0, 0.2564], ["Cl", "8h", 0.2303, 0.2303, 0]], "relaxed_in": "r²SCAN+rVV10", "starting_structure": "a calculated one from the Alexandria database"}, "ground_state": {"method": "r²SCAN+rVV10", "program": "dft", "energy_above_hull_meV_per_atom": 3, "magnetic_order": "none"}, "notes_on_the_results": {"notes": ["Without the coupling, neither edge is a threefold level that lies clear of the other bands, so no split-off energy is given."]}, "run_times": {"this_property": ["r²SCAN single point, 2 runs (9 atoms): 7 s (45 k-points) and 10 s (5×5×5 k-mesh) on 4 vCPUs.", "r²SCAN single point with band energies, 2 runs (9 atoms, 45 k-points): 9 s (bands at 19 k-points) and 10 s (bands at 39 k-points) on 4 vCPUs.", "r²SCAN+SOC single point with band energies (9 atoms, 45 k-points, with a search for the band edges over many further k-points): 11 s on 16 vCPUs (AMD EPYC).", "Together these used 5.3 vCPU-minutes."]}}